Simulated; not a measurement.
{"formula": "ZnAuF6", "space_group": "R-3", "property": "refractive index and optical absorption", "method": {"name": "r²SCAN by independent particles, moved to HSE06's gap, without excitons, local fields, phonons or spin–orbit coupling", "program": "dft", "known_error": "We have no test on magnets, and in our tests on 54 other crystals with direct gaps over 1.2 eV, it missed the refractive index measured below the gap by 3% on average."}, "notes": ["The onsets share the error of HSE06's gap. We have no test on such magnets, and in our tests on 44 magnetic insulators of 3d metals HSE06 missed the measured gap by 0.7 eV on average.", "The remaining notes are on the crystal's structure and ground state.", "r²SCAN can choose the wrong magnetic order, or give one to a crystal that really has none."], "caution": "Some of these results are doubtful; see the notes after them.", "structure": {"cell": {"a": 5.042, "c": 14.088}, "sites": [["Zn", "3a", 0, 0, 0], ["Au", "3b", 0, 0, 0.5], ["F", "18f", -0.0009, 0.3504, 0.7495]], "relaxed_in": "r²SCAN", "starting_structure": "a calculated one from the Alexandria database"}, "values": {"refractive_index_at_long_wavelengths": 1.94, "electronic_permittivity": 3.78, "refractive_index_at_589_nm": 2.15, "refractive_index_at_589_nm_by_polarisation": {"across c": 2.1, "along c": 2.25}, "birefringence_at_long_wavelengths": 0.14, "birefringence_at_589_nm": 0.321, "abbe_number": null, "onset_of_direct_absorption_at_1_per_μm_eV": 2.39, "onset_above_band_gap_eV": 0.25, "onset_of_direct_absorption_at_10_per_μm_eV": 2.49, "direct_absorption_at_589_nm_per_μm": 0, "efficiency_of_an_ideal_solar_cell_0.5_μm_thick_by_direct_absorption_percent": 12.0}, "ground_state": {"method": "r²SCAN", "program": "dft", "energy_above_hull_meV_per_atom": 48, "magnetic_order": "antiferromagnetic"}, "notes_on_the_results": {"notes": ["Every transition is moved up by 1.37 eV, which makes the least direct gap 2.39 eV, as in HSE06. The band gap in HSE06 is 2.14 eV, and without phonons nothing is absorbed between the two.", "The transition across r²SCAN's least direct gap is weak: its Kane energy 2|p|²/m is 0.02 eV, as a mean over polarisations (0.02 across c and 0.01 along c). No transition at that point up to 3.0 eV higher has a mean Kane energy of 1 eV.", "The polarisations' onsets lie close together: their spread, from where one reaches 1 per μm to where all do, is 0.05 eV.", "Up to 9 eV, the mean ε₂, smoothed by 0.1 eV, has peaks of 2.1 at 2.6 eV, 5.7 at 4.6 eV, 3.7 at 6.1 eV and 2.4 at 8.1 eV.", "The mean index rises by 0.2993 from 656 to 486 nm, for an Abbe number of 3.8, which doesn't count, since the crystal absorbs at or near those wavelengths.", "Sunlight (AM1.5G) offers 11.6 mA/cm² above the band gap of 2.14 eV, of which a film 500 nm thick on a mirror, with no reflection at its front, absorbs 7.1 by direct transitions. With only the radiative loss of a perfect absorber with that gap, a film's efficiency would be 12.0%. That is as uncertain as the absorption near the edge.", "The shift exceeds the gap that it corrects, so the strength of the absorption near the edge is uncertain. Where that absorption is strong, the index is uncertain too, even at long wavelengths. In a magnet one shift for all transitions is crude, and those within an ion's own shell, which colour many such crystals, are missing. Its magnetic order, with its orbitals, has less symmetry than the given structure, and so adds to any difference between polarisations. Domains, or warmth, would average that part out. If p, d or f levels of Au form a band edge, spin–orbit coupling mixes them, which can brighten a weak or forbidden transition, though not one that parity forbids.", "The order of its spins splits polarisations that the given structure makes alike, so the spread of the onsets is unsure, and the birefringence may owe something to that order.", "The remaining notes are on the crystal's structure and ground state.", "In its magnetic order, a distortion strains the crystal by up to 2.6% and shifts atoms by up to 0.10 Å, which is averaged out in the structure that is given.", "Without a U, the gap in r²SCAN of a compound with moments on an open d shell can be several times too narrow."]}, "run_times": {"this_property": ["HSE06 single point with band energies (16 atoms, 40 k-points, bands at 6 k-points, spin-polarised): 38 s on 16 vCPUs (AMD EPYC).", "r²SCAN single point with independent-particle optics (16 atoms, 210 k-points, 105-point k-mesh for the optics, 119 bands, k·p interpolation between the k-points, spin-polarised): 47 s on 16 vCPUs (AMD EPYC).", "r²SCAN single point with independent-particle optics (16 atoms, 210 k-points, 1 k-point for the optics, 21 empty bands, spin-polarised): 30 s on 16 vCPUs (AMD EPYC).", "Together these used 31 vCPU-minutes."]}}